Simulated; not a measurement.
{"formula": "RbMnAuTe2", "space_group": "Cmme", "property": "effective masses", "method": {"name": "r²SCAN+rVV10 without spin–orbit coupling or phonons, as the bare bands' conductivity masses, averaged over each edge's carriers at 300 K", "program": "The DFT code and BoltzTraP2 26.3.1", "known_error": "We have no test on magnets, whose masses depend strongly on the functional."}, "notes": ["A carrier's mass is the harmonic mean over directions.", "The distance to the next band is the least at one k-point, among the states within 0.1 eV of the edge.", "Spin–orbit coupling on its heavy atoms can change the masses markedly.", "The moments are held in their order, which a real crystal may have lost at 300 K. Another order, even of nearly the same energy, can halve or double a heavy mass.", "The remaining notes are on the crystal's structure and ground state.", "Without a U, the gap in r²SCAN+rVV10 of a compound with moments on an open d shell can be several times too narrow.", "With spin–orbit coupling a gap in r²SCAN+rVV10 is usually too narrow, so it needn't be nearer the real one than the gap without.", "r²SCAN+rVV10 can choose the wrong magnetic order, or give one to a crystal that really has none."], "caution": "Some of these results are doubtful; see the notes after them.", "structure": {"cell": {"a": 6.365, "b": 14.943, "c": 6.682}, "sites": [["Rb", "4g", 0, 0.25, 0.2778], ["Mn", "4a", 0.25, 0, 0], ["Au", "4d", 0, 0, 0.5], ["Te", "8m", 0, 0.1155, 0.7893]], "relaxed_in": "r²SCAN+rVV10", "starting_structure": "a calculated one from the Alexandria database"}, "values": {"electron_mass_mₑ": 0.69, "electron_masses_by_direction_mₑ": {"along a": 0.59, "along b": 0.75, "along c": 0.76}, "electron_density_of_states_mass_mₑ": 0.68, "effective_density_of_conduction_states_at_300_K_per_cm3": 1.4e+19, "distance_to_the_next_conduction_band_of_its_spin_eV": 0.1, "hole_mass_mₑ": 0.94, "hole_masses_by_direction_mₑ": {"along a": 0.59, "along b": 1.2, "along c": 1.6}, "hole_density_of_states_mass_mₑ": 1.7, "effective_density_of_valence_states_at_300_K_per_cm3": 5.5e+19, "distance_to_the_next_valence_band_of_its_spin_eV": 0.0}, "ground_state": {"method": "r²SCAN+rVV10", "program": "dft", "energy_above_hull_meV_per_atom": 20, "magnetic_order": "antiferromagnetic"}, "notes_on_the_results": {"notes": ["HSE06 puts a band edge in another valley, so the masses may differ from these.", "The magnetic cell is twice as large as the crystal's primitive cell. That folds the bands, so the next band can be the same one, brought from another wavevector.", "The remaining notes are on the crystal's structure and ground state.", "The ground state's band edges weren't searched for again with spin–orbit coupling, so its gap with that may be too wide."]}, "run_times": {"this_property": ["r²SCAN+rVV10 single point with band energies, 6 runs (20 atoms, 81 k-points, spin-polarised): from 50 s (bands at 23 k-points) to 4.0 min (bands at 320 k-points) on 16 vCPUs, summing to 12 min.", "BoltzTraP2, band interpolation and Boltzmann transport (20 atoms, 24 bands, 618 irreducible k-points): 12 s on 4 vCPUs (Intel Xeon).", "Together these used 3.1 vCPU-hours."]}}